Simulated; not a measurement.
{"formula": "BiScMoO6", "space_group": "P-31c", "property": "lattice thermal conductivity", "of": {"temperature_K": 300}, "method": {"name": "harmonic phonons by finite displacements in r²SCAN", "program": "Our DFT code for the forces and phonopy 4.13 for the interpolation, with our own scripts for the force constants and sums", "known_error": "In our tests of r²SCAN, 11 of 136 crystals with a measured structure had an imaginary mode, and in 7 crystals whose lowest mode was at 20i to 73i cm⁻¹, VASP's lay within 9 cm⁻¹ of it."}, "notes": ["The vibrations are calculated without spin–orbit coupling, which can shift them with such heavy atoms.", "The remaining notes are on the crystal's structure and ground state.", "With spin–orbit coupling a gap in r²SCAN is usually too narrow, so it needn't be nearer the real one than the gap without."], "caution": "Some of these results are doubtful; see the notes after them.", "structure": {"cell": {"a": 5.303, "c": 9.745}, "sites": [["Bi", "2b", 0, 0, 0], ["Sc", "2c", "1/3", "2/3", 0.25], ["Mo", "2d", "2/3", "1/3", 0.25], ["O", "12i", 0.0238, 0.3769, 0.6398]], "relaxed_in": "r²SCAN", "starting_structure": "a calculated one from the Alexandria database"}, "values": {"conductivity_W_per_m_K": null}, "ground_state": {"method": "r²SCAN", "program": "our DFT code", "energy_above_hull_meV_per_atom": 75, "magnetic_order": "none"}, "notes_on_the_results": {"notes": ["No conductivity was calculated, since the Boltzmann equation needs every phonon to be real.", "There are imaginary modes at 2 of the 4 wavevectors that were calculated. The lowest calculated mode is 132i cm⁻¹ at Γ. It has 40% of its kinetic energy on Sc, 36% on O and 16% on Bi, and moves the atoms mostly along c. Sc moves furthest. So the crystal would distort at 0 K, unless zero-point motion prevents it. Heat can make such a structure stable, which harmonic phonons can't show.", "The remaining notes are on the crystal's structure and ground state.", "At its size, the gap in r²SCAN is typically 20 to 40% too narrow, by our tests, and can be under half the real one."]}, "run_times": {"this_property": ["Our DFT code, r²SCAN single point (18 atoms, 144 k-points): 17 s on 4 vCPUs (AMD EPYC).", "Our DFT code, r²SCAN single point, 47 runs: from 16 s (18 atoms, 144 k-points) to 47 s (36 atoms, 72 k-points) on 16 vCPUs (AMD EPYC), summing to 26 min.", "Our DFT code, r²SCAN DFPT permittivity and Born charges with their ground state (18 atoms, 75 k-points, further k-points of its own for the field's response): 33 s on 16 vCPUs (AMD EPYC).", "phonopy, phonon spectrum and thermal properties from given force constants (18 atoms): 13 s on 4 vCPUs (Intel Xeon).", "phonopy, phonon density of states from given force constants (18 atoms): 5 s on 4 vCPUs (Intel Xeon).", "Together these used 7.2 vCPU-hours."]}}